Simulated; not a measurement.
{"formula": "CsCl", "space_group": "Pm-3m", "property": "sound speeds, the Debye temperature, and rough estimates of the thermal conductivity", "method": {"name": "Christoffel's equation for sound, starting from the crystal as relaxed in revPBE+D3", "program": "dft", "run_in": "revPBE+D3", "by_quantity": ["Debye temperature, longitudinal speed of sound, transverse speed of sound: revPBE+D3, from the elastic constants"], "in_general": "The elastic constants, from strained cells in the ground state's own method, give the speeds and the Debye temperature. Cahill's model gives the conductivity of a glass, and Slack's formula a rough one for the crystal, with no scattering calculated and the anharmonicity guessed from Poisson's ratio. In our test on 51 measured crystals, with r²SCAN's elastic constants, Slack's was typically off by a factor of 2.6, either way. The ground state's own program gives the stresses. Our own scripts fit the elastic constants to them, and apply the published formulas."}, "values": {"longitudinal_sound_speed_of_a_polycrystal_in_km/s": 2.55, "shear_sound_speed_of_a_polycrystal_in_km/s": 1.47, "Debye_mean_of_the_sound_speeds_in_km/s": 1.61, "highest_sound_speed_in_any_direction_in_km/s": 2.88, "lowest_sound_speed_in_any_direction_in_km/s": 1.25, "acoustic_impedance_of_a_polycrystal_in_MRayl": 9.7, "Debye_temperature_from_the_elastic_constants_in_K": 144, "least_lattice_thermal_conductivity_at_300_K_by_Cahill's_model_in_W/(m_K)": 0.27, "lattice_thermal_conductivity_at_300_K_by_Slack's_formula_in_W/(m_K)": 2.5}, "structure": {"cell": {"a": 4.197}, "sites": [["Cs", "1a", 0, 0, 0], ["Cl", "1b", 0.5, 0.5, 0.5]], "relaxed_in": "revPBE+D3", "starting_structure": "a measured one from the Crystallography Open Database"}, "notes_on_the_results": {"notes": ["Sound, from the elastic constants by the DFT code's revPBE+D3: in a polycrystal 2.55 km/s lengthwise and 1.47 in shear, from a bulk modulus of 13.8 GPa, a shear modulus of 8.2 GPa and a density of 3.78 g/cm³. Its acoustic impedance is 9.7 MRayl.", "The three waves' speeds in km/s are 2.88, 1.25 and 1.25 along a. Over all directions they range from 1.25 to 2.88.", "Debye temperature: 144 K, from a mean speed of 1.61 km/s, which is over the single crystal's directions and weights the slowest waves most.", "Cahill's model gives 0.27 W/(m K) at 300 K for the conductivity that its lattice would have as a glass, which is roughly the least that it could have.", "Slack's formula gives 2.5 W/(m K) at 300 K, for 2 atoms in the primitive cell and a Grüneisen parameter of 1.51, which is only guessed from Poisson's ratio, 0.25. No scattering of phonons was calculated."]}, "run_times": {"this_calculation": ["revPBE+D3 relaxation in a fixed cell for the elastic constants, 2 runs (2 atoms, 256 k-points, 1 step): 2 s each on 4 vCPUs (Intel Xeon)."]}}